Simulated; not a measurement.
{"formula": "CuNi2Te4", "space_group": "Fd-3m", "property": "electric field gradients and quadrupole couplings", "method": {"name": "r²SCAN", "program": "our DFT code", "known_error": "In our tests on 74 crystals, 83 quadrupole couplings of various elements lay typically 10% from the measured ones, and within 25% four times in five, though small ones can be far off."}, "notes": ["The gradients are for atoms at rest. Vzz is the tensor's principal value of largest size. A coupling is the size of eQVzz/h, for the isotope's tabulated quadrupole moment Q (Stone, IAEA, INDC(NDS)-0833, 2021).", "Spin–orbit coupling is left out, which can move the gradients at and beside Te. In our tests it moved some heavy elements' by next to nothing, and Bi's in Bi₂Se₃ by over half.", "The gradient at Ni is less sure than the known error says. In our repeats of gradients over 0.3 × 10²¹ V/m² that passed our other checks, our DFT code's and VASP's sizes differed by over a quarter at 17 of 48 sites of Ni and 12 of 44 of Ir, against 4% of all others."], "caution": "Some of these results are doubtful; see the notes after them.", "structure": {"origin_choice": 2, "cell": {"a": 10.805}, "sites": [["Cu", "8a", 0.125, 0.125, 0.125], ["Ni", "16d", 0.5, 0.5, 0.5], ["Te", "32e", 0.2609, 0.2609, 0.2609]], "relaxed_in": "r²SCAN", "starting_structure": "a calculated one from the Alexandria database"}, "values": {"sites": {"Cu": {"Vzz_1e21_V_per_m2": 0.0}, "Ni": {"Vzz_1e21_V_per_m2": -1.78, "asymmetry": 0.0, "Vzz_axis": "along ⟨111⟩", "isotope": "61Ni", "quadrupole_coupling_size_MHz": 6.99, "highest_NQR_line_MHz": 3.49}, "Te": {"Vzz_1e21_V_per_m2": null}}}, "ground_state": {"method": "r²SCAN", "program": "our DFT code", "energy_above_hull_meV_per_atom": 7, "magnetic_order": "none"}, "notes_on_the_results": {"notes": ["In 10²¹ V/m², Vzz comes out as +0.04 (asymmetry 0.00) at Te. That isn't given as a value, since it changes much with the k-points.", "Among the atoms of Ni, Vzz lies along 4 different directions.", "By Löwdin's projections, Ni's d orbitals hold 8.83 electrons, and dxy + dx²−y² − (dxz + dyz)/2 − dz² is −0.03, with z along the axis of Vzz. These counts move charge from anions to cations, so they compare only between sites with like neighbours, and to about 0.03 electron. A positive imbalance makes Vzz more positive, but uneven p orbitals, which aren't counted, often outweigh it."]}, "run_times": {"this_property": ["Our DFT code, r²SCAN single point with electric field gradients, 2 runs (14 atoms): 39 s (7×7×7 k-mesh) and 57 s (9×9×9 k-mesh) on 4 vCPUs (Intel Xeon).", "Our DFT code, r²SCAN single point (14 atoms, 7×7×7 k-mesh): 57 s on 4 vCPUs (Intel Xeon).", "Together these used 10 vCPU-minutes."]}}